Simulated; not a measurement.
{"formula": "FeAlO4", "space_group": "I4_1md", "property": "magnetic moments under pressure", "method": {"name": "r²SCAN+U (U = 2.5 eV on Fe), from cells of slightly less and more volume with the shape and atoms relaxed, at 0 K", "program": "dft", "known_error": "In our tests of r²SCAN on three strongly magnetic metals, the net moment's fall with pressure was within 12% of the measured one in two of them, but three times too small in YFe₂, and in 29 crystals whose d ln m/d ln V was 1 or more, another meta-GGA found no magnetic order in half, and typically differed by a factor of two in the rest."}, "notes": ["The remaining notes are on the crystal's structure and ground state.", "A non-collinear magnetic order, of which none was calculated, may be lower.", "r²SCAN+U can choose the wrong magnetic order, or give one to a crystal that really has none."], "caution": "The crystal's structure or ground state is in some doubt; see the notes after the results.", "structure": {"cell": {"a": 6.189, "c": 5.661}, "sites": [["Fe", "4a", 0, 0, 0], ["Al", "4a", 0, 0, 0.4823], ["O", "8b", 0, 0.304, 0.4842], ["O", "8b", 0, 0.3082, 0.9932]], "relaxed_in": "r²SCAN+U (U = 2.5 eV on Fe)", "starting_structure": "a calculated one from the Alexandria database"}, "values": {"log_moment_slope_with_log_volume": 1.4, "hydrostatic_bulk_modulus_GPa": 179}, "ground_state": {"method": "r²SCAN+U", "program": "dft", "energy_above_hull_meV_per_atom": 198, "magnetic_order": "antiferromagnetic"}, "notes_on_the_results": {"notes": ["With 2% less and more volume (steps of 0.02 in ln V), and the shape and atoms relaxed, in the same magnetic order, the pressure changes by +3.60 and −3.55 GPa, which is a bulk modulus of 179 GPa. Each 1% of volume changes a by 0.39% and c by 0.22%.", "The integral of the spin density's size, which is 0.59 μB per atom, changes by −3.23% when squeezed and by +2.38% when stretched, so d ln m/d ln V is 1.40.", "The remaining notes are on the crystal's structure and ground state.", "The crystal comes out as a metal with its U, which suits insulators: a U favours moments, and an order of charges or orbitals that would open a gap can be missed."]}, "run_times": {"this_property": ["r²SCAN+U relaxation in a fixed cell, 8 runs (24 atoms, 420 k-points, spin-polarised): from 46 s (2 steps) to 82 s (5 steps) on 16 vCPUs (AMD EPYC), summing to 8.6 min."]}}